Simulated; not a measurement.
{"formula": "PdSeO3", "space_group": "P2_1/m", "property": "point defect", "of": {"defect": "interstitial O"}, "method": {"name": "r²SCAN+rVV10 supercell at one k-point, searched from several starting structures in PBEsol, corrected for its size, and set against HSE06's band edges", "program": "VASP 6.6.1, with our DFT code for the band edges and the permittivity, and pydefect 0.10.1 for the correction", "known_error": "This sort of defect wasn't checked systematically, but donors' levels deeper than 0.1 eV were 0.4 eV from measured ones on average, and anion vacancies' 0.6 eV, and localised holes were up to 0.8 eV too deep; formation energies were 0.5 eV off for Schottky and Frenkel pairs, nearly all in halides, and a like calculation of neutral oxygen vacancies was 0.8 eV off."}, "notes": ["Charges from +2 to −2 were calculated, in a supercell of 60 atoms whose images lie 9.9 Å apart. There, at one mean-value k-point, away from Γ, VASP relaxed 15 defect structures with PBEsol, and then, with r²SCAN+rVV10, the best at each charge that the defect held. A relaxation stops, often at its first step in the second functional, once it is predicted to gain under 4 meV more in the first or 8 meV in the second, and that gain is counted. One that runs out of steps may have up to 50 meV left. The size correction (after Kumagai and Oba) uses a static permittivity of 5.1 to 7.5 by axis.", "By these energies the crystal can't form from O₂ at 1000 K and 1 bar (−1.10 eV for O), so, of the growths that its competing phases allow, the one that needs the least of that gas is taken, whether or not it is the best. These energies put the crystal 5 meV per atom above its competing phases of other formulas, which is within the functional's error, so it is taken as level with them, which narrows the chemical potentials' range or fixes them. From its element at 0 K, whatever else that would form, it costs 0.92 eV less.", "Each charge's spin was chosen at a k-point that splits degenerate levels, and in PBEsol unless another came close there, so a higher one may be the true one. Only its likeliest places were calculated, so a lower one may have been missed. Only the nearest neighbours are listed, so longer bonds may be left out. In such a compound of Pd, HSE06's gap may be too wide as well as too narrow, and the levels' depths err with it. The edges' error also passes into the formation energies of charged states, and of those with a shallow or localised carrier.", "The remaining notes are on the crystal's structure and ground state.", "In our tests on compounds of Rh, Ir, Pd, Pt or Au with oxygen or a halogen, the gap in r²SCAN+rVV10 was typically 30 to 50% narrower than HSE06's, which may itself be too wide."], "caution": "Some of these results are doubtful; see the notes after them.", "values": {"host_band_gap_eV": 2.84, "stable_charges": [0, -1, -2], "further_charges_may_be_stable": true, "transition_levels": [{"charges": "0/-1", "above_valence_band_eV": null, "below_conduction_band_eV": null}, {"charges": "-1/-2", "above_valence_band_eV": 1.75, "below_conduction_band_eV": 1.09, "kind": "hole localised at the defect"}], "formation_energy_with_fermi_level_at_valence_band_top_eV": {"0": 2.66, "-1": 3.68, "-2": 5.42}, "formation_energy_with_fermi_level_in_mid_gap_eV": 2.25, "growth_for_these_energies": {"chemical_potentials_from_elements_at_0_K_eV": {"O": -0.92}, "in_equilibrium_with": ["solid PdO from the Materials Project", "solid PdSe₂O₅ from the Materials Project", "solid PdSe from the Materials Project"]}, "unpaired_electrons": {"0": null, "-1": 1, "-2": 0}, "capture_of_a_carrier": {"charge_before": -1, "captures": "electron", "zero_phonon_line_eV": 1.09, "relaxation_energy_eV": 0.42, "mean_phonon_energy_meV": 60, "huang_rhys_factor": 6.9, "classical_barrier_to_nonradiative_capture_eV": 0.27, "emission_peak_if_radiative_eV": 0.67, "emission_width_at_300_K_eV": 0.41}}, "structure": {"cell": {"a": 3.87, "b": 6.385, "c": 6.112, "beta": 96.4}, "sites": [["Pd", "2a", 0, 0, 0], ["Se", "2e", 0.4376, 0.25, 0.6696], ["O", "2e", 0.2926, 0.25, 0.9411], ["O", "4f", 0.2966, 0.5395, 0.2901]], "relaxed_in": "r²SCAN+rVV10", "starting_structure": "a measured one from the Crystallography Open Database"}, "ground_state": {"method": "r²SCAN+rVV10", "program": "our DFT code", "energy_above_hull_meV_per_atom": 5, "magnetic_order": "none"}, "notes_on_the_results": {"notes": ["Aligned by the mean electrostatic potential, HSE06's valence-band top lies 0.87 eV below r²SCAN+rVV10's, and its conduction-band bottom 0.63 eV above r²SCAN+rVV10's, whose gap is 1.34 eV with the supercell's settings. Unless it is said below, a deep level stays put while those edges move, so its depth changes by that edge's shift.", "The level (0/−1) isn't settled, since if the localised hole comes out too deep, it comes out too near the valence band. The crossing (0/−2) doesn't depend on that, and lies 1.38 eV above the valence-band top. At the level (−1/−2) the hole is localised on and around one O (one with 2 Pd neighbours). Its energy is taken from the orbital that it empties, in the distorted cell with that orbital filled, since r²SCAN would spread it out, and moves with the valence-band top from r²SCAN to HSE06.", "At a charge of −2, it has 1 Se at 1.66 Å, and one Se atom has moved 0.9 Å towards it. At a charge of 0, it has 2 Pd at 1.87 to 1.96 Å. At a charge of −1 the defect has the localised hole. 41% of its orbital is on one O, with 45% in all on two Pd nearby. The O's 2 bonds to Pd, of 1.92 Å, shorten by 0.04 Å.", "At a charge of −1 the defect can capture an electron from the conduction-band bottom, which frees 1.09 eV. The atoms then move, by 1.5 amu^½ Å in mass-weighted distance, and give 0.42 eV to phonons, so the emission peaks at 0.67 eV. Of that relaxation, 0.30 eV is the correction for the cell's size, mostly for the ions' polarisation beyond it. The motion and its forces are only those within the cell. By the forces that set off that motion, the phonons' mean energy is 60 meV, and so the Huang–Rhys factor is 6.9. That makes the band 0.37 eV wide at half its height in the cold, and 0.41 eV at 300 K. The two states' parabolas cross 0.27 eV up, which is the classical barrier to capture without light. Any error in HSE06's gap passes into these energies. Stiff modes rule the phonons' mean energy, so the Huang–Rhys factor is a lower bound. The electron is taken from its band's edge, though by this method it first traps itself in this crystal, by 0.21 eV, which would lower the zero-phonon line by as much. In our tests in GaN, this method's emission peaks were 0.15 to 0.9 eV too low.", "The spin isn't settled, since with two unpaired electrons the charge of 0 lies only about 0.11 eV higher than with none. At a charge of +1, r²SCAN+rVV10's own state would be stable. It is left out, since this method can't put a further hole's energy on the same footing as the trapped first one's, so the defect may well turn positive.", "These further numbers aren't settled. A state at a charge of +1 isn't counted, since this method can't put a further, loosely held hole on the same footing as the trapped first one. If it is counted, then by r²SCAN+rVV10's own states, at +2, +1, 0, −1 and −2, without the trapped one, (+1/0) lies 0.86 eV above the valence-band top.", "These numbers aren't settled, and are only for information. Counted from the valence-band top, the runs put the level (0/−1) at 1.01 eV.", "With the Fermi level less than 0.13 eV below the conduction-band bottom its energy is below zero, so it would form until it had pushed the Fermi level back."]}, "run_times": {"this_property": ["Our DFT code, r²SCAN single point, 2 runs (10 atoms): 4 s (60 k-points) and 9 s (240 k-points) on 4 vCPUs (Intel Xeon 6975P-C).", "Our DFT code, r²SCAN single point with band energies, 4 runs (10 atoms): from 6 s (60 k-points, bands at 29 k-points) to 31 s (60 k-points, bands at 144 k-points) on 4 vCPUs (Intel Xeon), summing to 61 s.", "Our DFT code, HSE06 single point with band energies (10 atoms, 112 k-points, bands at 3 k-points): 76 s on 16 vCPUs (AMD EPYC).", "Our DFT code, r²SCAN DFPT Γ-point phonons, permittivity and Born charges with their ground state (10 atoms, 108 k-points, further k-points of its own for the field's response): 64 s on 4 vCPUs (AMD EPYC 9R45).", "pydefect, finite-size charge corrections, 21 runs: 2 to 4 s each on 4 vCPUs (AMD EPYC), summing to 55 s.", "Its runs, timed or not, include those on the perfect crystal, and any on an element, but not those behind its hull of competing phases."]}}